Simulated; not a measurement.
{"material": "amorphous Hf₅₃Ta₄₇ oxide", "family": "amorphous high-κ oxides", "design": {"base": "Hf", "second": "Ta", "second_percent": 47, "third": null, "third_percent": 0, "fourth": null, "fourth_percent": 0, "nitrogen": 0}, "nominal_atomic_percent": {"Hf": 16.38, "O": 69.09, "Ta": 14.53}, "method": "One cell of this glass, which learned potentials quenched from the melt and DFT then relaxed. One cell's values scatter about the glass's. Springs kept the hot anions from pairing. So fast a quench leaves more disorder than a real glass has, and the composition may really crystallise or unmix. VASP then calculated the cells in r²SCAN+rVV10 at one k-point, without spin. A cell counts as relaxed if no force is over 0.15 eV/Å. A learned potential proposes how the ions follow a strain or a field, and directions in which it slides are pinned. That can leave one cell's modulus a fifth too high. The moduli are Voigt's averages, an upper bound. Neighbours are counted within 1.32 times the cation's usual distance to its three nearest anions, and their means are over the cations. The mean bond length averages each kind of bond's median. The formation energy is from the elements' crystals and molecules, whose runs had their own cutoff and k-meshes, with no correction. The electrons' responses are plain r²SCAN's. The spectrum is of independent electrons on a finer mesh, with the empty bands raised by HSE06's shift. Tauc's line is fitted where α is 30,000 to 200,000 per cm, and no gap is given where it ends well below the cells' lowest transitions. The index is at 633 nm, from ε∞ in a finite field, with that spectrum's dispersion.", "check_against_measurements": {"summary": "Against measurements on dense films and bulk glasses of oxides and oxynitrides, this method's mean error, and its root-mean-square error in a change, were: density 1% low and 5% (45 cases); Young's modulus 18% low and 21% (29 cases); index 1% high and 3% (34 cases); dielectric constant κ 3% low and 37% (76 cases); Tauc gap 13% low and 23% (31 cases, and 1 with no value). Over amorphous materials of all sorts, they were 1% high and 2% for 50 bond lengths, and 1% high and 13% for 53 coordination numbers. No formation energy or thermal conductivity was compared.", "properties": {"density": {"bar": "met", "least_change_taken_as_resolved": "12%"}, "Young's modulus": {"bar": "missed, with an error in a change of 21% (23% among films), against a bar of 11% and 64% for predicting no change", "least_change_taken_as_resolved": "26%"}, "refractive index": {"bar": "missed, with an error in a change of 4.1% among films, against a bar of 3.5% and 19% for predicting no change", "least_change_taken_as_resolved": "7%"}, "dielectric constant κ": {"bar": "missed, with an error in a change of 37% (45% among films), against a bar of 15% and 90% for predicting no change", "least_change_taken_as_resolved": "57%"}, "Tauc gap": {"bar": "missed, with an error in a change of 23%, against a bar of 9% and 39% for predicting no change", "least_change_taken_as_resolved": "26%"}, "mean bond length": {"bar": "missed, with an error in a change of 2.7% among films, against a bar of 2% and 22% for predicting no change", "least_change_taken_as_resolved": "4%"}, "mean coordination number": {"bar": "missed, with an error in a change of 13% (15% among films), against a bar of 10% and 69% for predicting no change", "least_change_taken_as_resolved": "17%"}}}, "atoms_in_the_cell": {"Hf": 16, "O": 67, "Ta": 14}, "density_g_per_cm3": 9.175, "youngs_modulus_gpa": 168.005, "mean_coordination": 6.3, "mean_bond_length_angstrom": 2.067, "formation_energy_ev_per_atom": -3.395, "static_dielectric_constant": 21.607, "refractive_index": 2.187, "tauc_gap_ev": 4.551, "bulk_modulus_gpa": 137.916, "shear_modulus_gpa": 64.768, "electronic_dielectric_constant": 4.606, "hse06_gap_between_levels_at_gamma_ev": 4.448, "failures": [], "structure_from_the_learned_potential": {"cubic_cell_side_angstrom": 10.575, "positions_angstrom": {"Hf": [[9.466, 0.874, 2.536], [7.764, 9.45, 4.562], [4.914, 10.084, 6.515], [3.638, 5.688, 3.15], [6.581, 6.492, 1.97], [5.026, 1.664, 3.877], [9.496, 0.925, 6.405], [7.121, 3.382, 6.146], [3.924, 4.315, 6.392], [9.972, 7.662, 6.956], [1.347, 3.582, 0.438], [2.532, 7.59, 6.219], [6.688, 3.149, 0.912], [1.714, 10.287, 4.585], [9.498, 3.949, 8.919], [6.476, 9.962, 1.045]], "O": [[6.966, 7.652, 3.691], [3.559, 7.574, 2.385], [6.638, 7.781, 8.814], [4.308, 6.543, 5.607], [9.262, 0.469, 8.4], [2.981, 1.644, 9.56], [2.242, 4.469, 2.256], [3.478, 0.818, 7.127], [2.534, 4.897, 10.181], [10.234, 0.292, 0.801], [5.264, 2.783, 5.64], [5.682, 5.636, 3.729], [2.422, 2.091, 1.585], [4.608, 2.97, 0.422], [9.408, 8.491, 3.81], [0.916, 0.654, 6.309], [10.374, 5.433, 7.775], [3.023, 1.386, 4.109], [5.832, 2.947, 2.73], [7.754, 6.662, 6.609], [0.64, 1.174, 3.572], [8.166, 2.614, 9.809], [7.999, 10.068, 10.204], [2.537, 10.154, 0.957], [8.947, 9.428, 6.304], [2.272, 5.514, 6.656], [5.914, 5.075, 6.594], [1.321, 9.053, 3.002], [2.058, 3.127, 6.824], [8.518, 5.892, 9.443], [4.952, 0.432, 2.112], [0.629, 2.779, 9.299], [6.02, 0.236, 4.866], [10.004, 3.012, 6.925], [6.178, 8.563, 5.857], [4.305, 3.723, 8.28], [8.779, 0.76, 4.552], [4.854, 5.52, 1.331], [0.093, 3.109, 2.115], [2.097, 6.654, 4.259], [4.044, 8.55, 7.689], [0.813, 8.563, 5.402], [8.236, 3.812, 4.579], [0.798, 6.927, 1.757], [5.949, 8.045, 0.802], [8.528, 7.291, 1.145], [10.427, 6.239, 5.475], [7.739, 4.784, 1.812], [8.304, 2.37, 2.071], [0.44, 3.766, 4.481], [3.224, 7.706, 10.333], [9.719, 5.807, 3.14], [4.709, 9.96, 10.222], [1.215, 7.758, 7.675], [7.785, 10.172, 2.527], [6.285, 1.247, 0.047], [7.827, 4.252, 7.775], [1.082, 10.563, 8.849], [3.353, 9.352, 5.302], [9.484, 8.141, 9.0], [0.579, 8.433, 0.024], [10.372, 4.934, 0.089], [7.637, 1.707, 7.071], [3.235, 3.947, 4.415], [6.398, 4.652, 10.005], [6.076, 0.015, 8.082], [4.849, 6.196, 8.884]], "Ta": [[10.177, 9.92, 9.769], [3.762, 0.951, 0.561], [6.217, 6.745, 5.331], [6.874, 5.927, 8.423], [2.218, 8.296, 1.317], [4.79, 8.195, 9.405], [1.843, 2.875, 3.391], [1.98, 1.497, 7.924], [7.428, 0.939, 9.0], [0.609, 4.529, 6.31], [0.305, 7.328, 3.71], [9.858, 6.868, 0.032], [9.16, 4.095, 2.972], [4.356, 4.58, 9.968]]}}, "structure_relaxed_by_dft": {"cubic_cell_side_angstrom": 10.535, "positions_angstrom": {"Hf": [[9.45, 0.881, 2.536], [7.738, 9.425, 4.543], [4.9, 10.064, 6.495], [3.578, 5.651, 3.082], [6.553, 6.477, 1.958], [4.992, 1.676, 3.863], [9.454, 0.937, 6.383], [7.121, 3.383, 6.104], [3.916, 4.313, 6.367], [9.925, 7.628, 6.942], [1.395, 3.389, 0.387], [2.535, 7.56, 6.22], [6.666, 3.15, 0.9], [1.707, 10.24, 4.599], [9.446, 3.952, 8.903], [6.468, 9.919, 1.053]], "O": [[6.968, 7.625, 3.664], [3.595, 7.561, 2.371], [6.63, 7.757, 8.741], [4.3, 6.504, 5.651], [9.231, 0.449, 8.368], [2.773, 1.818, 9.682], [2.194, 4.429, 2.209], [3.502, 0.828, 7.25], [2.471, 4.808, 10.111], [10.217, 0.269, 0.821], [5.254, 2.789, 5.619], [5.618, 5.645, 3.687], [2.508, 2.052, 1.684], [4.606, 2.959, 0.387], [9.411, 8.541, 3.757], [0.91, 0.647, 6.334], [10.336, 5.417, 7.746], [3.007, 1.38, 4.191], [5.79, 2.957, 2.702], [7.755, 6.634, 6.551], [0.634, 1.166, 3.619], [8.107, 2.609, 9.774], [7.99, 10.033, 10.196], [2.543, 10.136, 0.921], [8.907, 9.394, 6.277], [2.248, 5.492, 6.619], [5.914, 5.058, 6.571], [1.368, 9.029, 2.995], [2.021, 3.111, 6.773], [8.499, 5.861, 9.427], [4.927, 0.416, 2.129], [0.531, 2.727, 9.195], [6.001, 0.264, 4.858], [9.916, 3.008, 6.837], [6.15, 8.542, 5.82], [4.271, 3.711, 8.242], [8.729, 0.786, 4.539], [4.82, 5.488, 1.281], [0.102, 2.984, 2.072], [2.104, 6.633, 4.231], [4.024, 8.518, 7.642], [0.811, 8.526, 5.397], [8.192, 3.818, 4.507], [0.826, 6.899, 1.754], [5.923, 8.015, 0.757], [8.505, 7.27, 1.149], [10.371, 6.226, 5.44], [7.704, 4.779, 1.79], [8.27, 2.369, 2.045], [0.4, 3.791, 4.407], [3.228, 7.665, 10.281], [9.677, 5.814, 3.104], [4.671, 9.95, 10.161], [1.212, 7.716, 7.67], [7.751, 10.153, 2.522], [6.234, 1.221, 0.056], [7.807, 4.245, 7.737], [1.107, 10.508, 8.841], [3.351, 9.332, 5.302], [9.454, 8.097, 8.972], [0.603, 8.379, 0.018], [10.35, 4.849, 0.122], [7.588, 1.702, 7.059], [3.227, 3.941, 4.383], [6.376, 4.646, 9.944], [6.073, 10.478, 8.079], [4.826, 6.184, 8.829]], "Ta": [[10.144, 9.852, 9.742], [3.808, 0.96, 0.552], [6.193, 6.723, 5.306], [6.846, 5.889, 8.396], [2.238, 8.288, 1.308], [4.791, 8.173, 9.352], [1.84, 2.846, 3.395], [1.943, 1.512, 7.932], [7.409, 0.928, 8.964], [0.586, 4.518, 6.262], [0.307, 7.312, 3.692], [9.851, 6.8, 0.06], [9.163, 4.077, 2.922], [4.306, 4.596, 9.932]]}}, "run_times": ["melt and quench on the learned potential PET-MAD-S 1.6, 4 runs (97 atoms): 7,103 to 10,073 s each on 4 vCPUs (AMD EPYC).", "r²SCAN+rVV10 relaxation in VASP, 6 runs (97 atoms): 545 to 3,005 s each on 16 vCPUs (AMD EPYC, Intel Xeon).", "r²SCAN response to a field in VASP, 4 runs (97 atoms): 885 to 1,838 s each on 16 vCPUs (AMD EPYC, Intel Xeon).", "r²SCAN+rVV10 force constants in VASP, 4 runs (97 atoms): 678 to 1,033 s each on 16 vCPUs (AMD EPYC).", "r²SCAN+rVV10 elastic constants in VASP, 6 runs (97 atoms): 747 to 1,213 s each on 16 vCPUs (AMD EPYC, Intel Xeon).", "HSE06 levels in VASP, 4 runs (97 atoms): 205 to 305 s each on 16 vCPUs (AMD EPYC, Intel Xeon).", "r²SCAN optical spectrum in VASP, 4 runs (97 atoms): 444 to 608 s each on 16 vCPUs (Intel Xeon).", "melt and quench on the learned potential PET-MAD-S 1.6 (with VASP's single points, to correct its pressure), 2 runs (97 atoms): 3,775 to 5,157 s each on 4 vCPUs (AMD EPYC, Intel Xeon)."]}